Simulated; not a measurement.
{"title": "Selective deposition: binding and first reactions of acetone on amorphous SiO₂ with 4.1 OH per nm²", "notation": "A star marks what is bound to the surface. ·H marks a molecule or ligand that has taken up a hydrogen.", "series": [{"series": "Selective deposition: acetone on each surface", "what_changes": "the surface"}, {"series": "Selective deposition: each inhibitor on amorphous SiO₂ with 4.1 OH per nm²", "what_changes": "the inhibitor"}], "method": {"slab": "The slab was cut from a glass that the learned potential PET-MAD-S 1.6 quenched from the melt, and that r²SCAN+rVV10 relaxed to zero stress. Its lower part is held, and the cut bonds there are capped with H or OH. That potential chose which silanols to condense, and annealed the top, and r²SCAN+rVV10 then chose among several forms. For this record DFT relaxed all but the 34 held atoms of the slab's 101 (Si₂₉H₁₂O₆₀), in a periodic cell of 12.05 by 12.04 Å at 91° (1.45 nm²) that is 30 Å high.", "dft": "Plane-wave PAW DFT, with a cutoff of 540 eV (around which the plane waves fade out), the Γ point alone, Gaussian smearing of 0.01 eV and a dipole correction. Each gas is one molecule in a box, at the same cutoff. Structures were converged on r²SCAN+rVV10's own forces, to 0.03 eV/Å unless a doubt says otherwise, by our optimiser, in which a learned potential only chooses the next point. Each energy is then a single point with a search for lower electronic states, magnetic ones included. The values in HSE06-D3(BJ), optB88-vdW, rev-vdW-DF2 and ωB97M-V are such single points on r²SCAN+rVV10's structures, and not those methods' own minima or saddles.", "search_for_poses": "Poses of the whole molecule were proposed by the learned potential PET-MAD-S 1.6.0 and another learned potential, from 240 starts and by brief heating. DFT relaxed 6 of the lowest. The bound state is the lowest that stayed whole, of those and of the reactions' own starts, and a lower one may exist.", "search_for_reactions": "The sorts of reaction were chosen by rule, from the molecule's groups and the face's sites. Each was searched with the potential PET-MAD (PET-MAD-S 1.6, learned from r²SCAN without spin), with D3(BJ) added, from many docked starts at a few sites of each kind and from the lowest poses, by climbing from half-made bonds and by driving them. A second search with a learned potential proposed further paths. DFT followed the likeliest paths of the likeliest sorts, going by their tops and by how firmly their products are held. A product is its own path's, and a lower one may lie at another site. A saddle has a negative curvature in DFT, and was followed down on both sides. No barrier was searched for between the gas, the bound state and a path's own start. A lower path, or another reaction altogether, may exist.", "warnings": "The optimiser's points go through the program's interface for dynamics, which can warn of a trajectory's energy whenever the search jumps to an unrelated structure. A real change of electronic state at a given structure shows against its single point, and is then listed as a doubt.", "states": "All of these are r²SCAN+rVV10's, unless a key names another method. An atom's number is its place in the cell, and a bonded neighbour is any atom within about 1.3 times the sum of the covalent radii, which at a saddle can be a mere contact. Energies count from the surface before the step, with any arriving gas far away. An imaginary wavenumber is from DFT's curvature along a direction that the optimiser's model gave, so its size is a lower limit. A slab's gap and edges are those of the whole thin slab at its k-points, surface states and underside included, so they aren't the material's own. Where a molecule has no bound empty level, its LUMO is a state of its box. The dipole is the whole cell's, and is positive where its positive end is on top. Lists of vibrations hold the other atoms still, and so can give a smaller imaginary one. Positions are those of the molecule and the atoms that hold it, with the vacuum along +z."}, "known_errors": ["This method's transition states missed our check against measurements: r²SCAN+rVV10 put 18 of 19, mostly of small molecules on silicon and metals, lower against the gas than experiments do, and was off by 0.38 eV on average (76% of their mean size, or 3.7 decades in a rate at 250 °C), and rev-vdW-DF2 by 0.30 eV (59%). A second check judged r²SCAN+rVV10's mean errors by pass marks that we fixed beforehand. Its measurements are mostly of small molecules, and its desorptions mostly of weakly bound ones, near 200 K. The 55 free-energy barriers to desorption from metals were 22% off, mostly too high, which passes, but is no better than guessing one value for all (rev-vdW-DF2 was 30% off, mostly too low, and misses). Without Au and Ag r²SCAN+rVV10's error is 32%, which would miss. The 31 on bare oxides and graphite were 18% off, which passes (rev-vdW-DF2 was 29% off, and misses). The 20 prefactors of desorption were 1.5 decades off, mostly too high, which only just passes, but is no better than guessing one value for all. The 16 free-energy barriers to a first reaction on metals were 26% off, mostly too low, which misses (rev-vdW-DF2 was 26% off, mostly too low, and misses). The 14 free-energy barriers to a layer's decomposition on metals were 51% off, mostly too high, which misses, and is no better than guessing one value for all (rev-vdW-DF2 was 50% off, and misses). The worst was four times too high, in a perfect layer that left its fragments no free site, and 3 more layers gave no value. The 10 chances that a precursor reacts at a collision were 4.2 decades off, too high in 8, which misses, and is no better than guessing one value for all (rev-vdW-DF2 was 4.0 decades off, too high in 8, and misses). About half of those references are our estimates from the dose that saturates a face, whereas the calculation is for its best site. The 12 chances that H₂ or CH₄ reacts at a collision with a metal were 1.6 decades off, too high in 12, which passes (rev-vdW-DF2 was 1.0 decades off, too high in 10, and passes). The 43 full layers' densities were 27% off, which misses. On metals the outcome was right for 42 of 43 molecules that react on heating, and 18 of 27 that leave whole, which misses. Another 5 of its slowest cases hadn't ended. No rate was checked for a precursor of Mo, Ru or Hf, on a native oxide, or for any precursor on a layer.", "In r²SCAN+rVV10, 39 bound states moved by 0.02 eV on average (1% of the binding), and by 0.2 eV at most. The tops of 34 fastest reactions moved by 0.11 eV (11% of the barrier): four were lower by 0.1 to 0.5 eV, and three were higher, the worst by 0.8 and 1.2 eV. Once a slower reaction's top fell by 0.5 eV, which made it the fastest. Both searches share their potentials and their rules for sites, so they can miss the same path.", "Outside the rates, energies are electronic ones, extrapolated to no smearing, with no zero-point, thermal or entropy terms and no spin–orbit coupling. They hold for this slab and coverage, and the slab's size wasn't varied for this case.", "The face is one ideal slab, without steps, defects or impurities other than any that its description names, and it carries one such molecule in each cell.", "These are calculated steps on ideal slabs, and no forecast of whether or where a film grows, even where the methods agree. A rule that we built on such steps called 22 of 50 published cases of selective deposition rightly (44%), where always saying “no selectivity” gets 25.", "The SiO₂ slab isn't in its lowest form. The values here count from the slab as it was prepared, unless they say otherwise."], "doubts": ["This is one patch of 1.5 nm² of one glass, whose sites differ from each other and from other patches'. It has strained small rings, and hollows about 5 Å deep."], "binding": {"value": {"quantity": "adsorption energy, which is negative where it binds. With its sign turned it's the barrier to desorption, if none lies in the way of adsorption", "eV": {"r²SCAN+rVV10": -1.16, "HSE06-D3(BJ)": -1.2, "optB88-vdW": -1.3, "rev-vdW-DF2": -1.14, "ωB97M-V": -1.14}, "agreement": "The slab's 5 methods with dispersion agree on the sign, and span 0.16 eV, or 14% of r²SCAN+rVV10's value."}, "relaxed_poses_above_the_lowest_in_r²SCAN+rVV10_eV": "0.00 (it reacted), 0.01 (it reacted), 0.13, 0.14, 0.32, 0.32. These are the relaxations' own energies, before any search for a lower magnetic state.", "held_by": "2 hydrogen bonds between its O and the face's H", "shortest_distances_Å": {"its O to the face's H": 1.71}, "states": {"the surface alone": {"bonded_neighbours_Å": {"H93": "O92 0.96", "H101": "O100 0.96"}, "bader_charges_e": {"H93": 0.61, "H101": 0.62}, "gap_eV": {"r²SCAN+rVV10": 6.22, "HSE06-D3(BJ)": 7.34}, "band_edges_from_the_vacuum_eV": {"r²SCAN+rVV10": {"highest_filled": -8.15, "lowest_empty": -1.93}, "HSE06-D3(BJ)": {"highest_filled": -9.09, "lowest_empty": -1.75}}, "dipole_e_Å": -0.49}, "the free molecule": {"bonded_neighbours_Å": {"O105": "C103 1.21"}, "bader_charges_e": {"O105": -1.19}, "homo_lumo_gap_eV": {"r²SCAN+rVV10": 4.62, "HSE06-D3(BJ)": 6.01}}, "the bound molecule": {"bonded_neighbours_Å": {"H93": "O92 0.98", "H101": "O100 0.98", "O105": "C103 1.23"}, "bader_charges_e": {"H93": 0.65, "H101": 0.66, "O105": -1.22, "sum over the atoms from the gas": 0.07}, "gap_eV": {"r²SCAN+rVV10": 4.98, "HSE06-D3(BJ)": 6.37}, "dipole_e_Å": -0.55}}, "vibrations": {"method": "r²SCAN+rVV10, harmonic, with imaginary wavenumbers written as negative", "moving_atoms": "C3H8O", "zero_point_energy_less_the_reactants_eV": 0.08, "wavenumbers_per_cm": [3414, 3211, 3146, 3140, 3097, 3087, 3030, 3024, 1695, 1473, 1456, 1443, 1437, 1381, 1369, 1272, 1106, 1088, 1055, 988, 908, 866, 821, 755, 656, 560, 493, 405, 157, 143, 107, 91, 84, 77, 57, 24]}, "positions_Å": "O92 11.33 0.85 15.74; H93 11.81 1.69 15.84; O100 11.13 5.29 15.82; H101 11.82 4.58 15.81; C102 14.79 1.85 15.77; C103 14.07 3.16 15.79; C104 14.90 4.40 15.80; O105 12.84 3.21 15.80; H106 15.54 1.84 14.97; H107 15.35 1.73 16.70; H108 14.10 1.02 15.65; H109 15.71 4.31 16.53; H110 14.30 5.28 15.99; H111 15.38 4.50 14.82"}, "reactions": [{"sort": "addition of the face's O–H across its C=O bond", "equation": "O–H* + acetone → O–(acetone·H)*", "reacting_bonds": {"where_the_path's_search_began": "at an OH bonded to one Si, with the proton of a neighbour, an OH bonded to one Si", "bonds_to_form": ["H97–O105", "C103–O98"], "bonds_to_break": ["O96–H97"], "pairs_that_the_search_drew_together": ["H99–O96"], "bonds_free_to_break_or_stay": ["O98–H99"]}, "outcome": "One saddle was found on the path. The product has a lower form, which a learned potential found and DFT relaxed, and the way to it wasn't calculated. The reaction energy is that form's.", "values": [{"quantity": "barrier, from the bound molecule to the highest saddle", "eV": {"r²SCAN+rVV10": 1.37, "HSE06-D3(BJ)": 1.61, "optB88-vdW": 1.49, "rev-vdW-DF2": 1.39, "ωB97M-V": 1.62}, "agreement": "The slab's 5 methods with dispersion span 0.25 eV, or 18% of r²SCAN+rVV10's value."}, {"quantity": "energy of the highest saddle, from the reactants apart", "eV": {"r²SCAN+rVV10": 0.2, "HSE06-D3(BJ)": 0.4, "optB88-vdW": 0.2, "rev-vdW-DF2": 0.25, "ωB97M-V": 0.48}, "agreement": "The slab's 5 methods with dispersion agree on the sign, and span 0.28 eV, or 140% of r²SCAN+rVV10's value."}, {"quantity": "reaction energy with all the products on the surface, from the reactants apart", "eV": {"r²SCAN+rVV10": -0.64, "HSE06-D3(BJ)": -0.58, "optB88-vdW": -0.57, "rev-vdW-DF2": -0.5, "ωB97M-V": -0.62}, "agreement": "The slab's 5 methods with dispersion agree on the sign, and span 0.14 eV, or 22% of r²SCAN+rVV10's value."}], "states": [{"state": "the path's start", "is": "a minimum", "energy_eV": -0.69, "lengths_Å": {"H97–O105": 1.75, "C103–O98": 3.26, "O96–H97": 0.98, "H99–O96": 1.6, "O98–H99": 0.99}, "bonded_neighbours_Å": {"O96": "H97 0.98, Si72 1.63", "H97": "O96 0.98", "O98": "H99 0.99, Si74 1.60", "H99": "O98 0.99", "C103": "O105 1.23, C104 1.49, C102 1.49", "O105": "C103 1.23"}, "bader_charges_e": {"O96": -1.47, "H97": 0.64, "O98": -1.5, "H99": 0.66, "C103": 1.0, "O105": -1.23, "sum over the atoms from the gas": 0.05}, "gap_eV": {"r²SCAN+rVV10": 4.93, "HSE06-D3(BJ)": 6.3}, "dipole_e_Å": 0.19}, {"state": "the saddle", "is": "a saddle", "energy_eV": 0.2, "lengths_Å": {"H97–O105": 1.07, "C103–O98": 2.08, "O96–H97": 1.42, "H99–O96": 1.19, "O98–H99": 1.2}, "angles_deg": {"O96–H97–O105": 149, "H99–O98–C103": 89}, "imaginary_wavenumber_per_cm": 677, "bonded_neighbours_Å": {"O96": "H99 1.19, Si72 1.60", "H97": "O105 1.07", "O98": "H99 1.20, Si74 1.59", "H99": "O96 1.19, O98 1.20", "C103": "O105 1.28, C104 1.48, C102 1.49", "O105": "H97 1.07, C103 1.28"}, "bader_charges_e": {"O96": -1.52, "H97": 0.66, "O98": -1.45, "H99": 0.66, "C103": 0.91, "O105": -1.23, "sum over the atoms from the gas": 0.05}, "gap_eV": {"r²SCAN+rVV10": 5.23, "HSE06-D3(BJ)": 6.49}, "dipole_e_Å": 0.1}, {"state": "the path's end", "is": "a minimum", "energy_eV": -0.51, "lengths_Å": {"H97–O105": 0.97, "C103–O98": 1.47, "O96–H97": 2.31, "H99–O96": 0.98, "O98–H99": 1.67}, "bonded_neighbours_Å": {"O96": "H99 0.98, Si72 1.61", "H97": "O105 0.97", "O98": "C103 1.47, Si74 1.62", "H99": "O96 0.98", "C103": "O105 1.39, O98 1.47, C104 1.51, C102 1.52", "O105": "H97 0.97, C103 1.39"}, "bader_charges_e": {"O96": -1.5, "H97": 0.58, "O98": -1.41, "H99": 0.66, "C103": 0.99, "O105": -1.14, "sum over the atoms from the gas": 0.04}, "gap_eV": {"r²SCAN+rVV10": 5.9, "HSE06-D3(BJ)": 7.05}, "dipole_e_Å": -0.34}, {"state": "the settled product", "bonded_neighbours_Å": {"O96": "H99 0.98, Si72 1.60", "H97": "O105 0.97", "O98": "C103 1.49, Si74 1.61", "H99": "O96 0.98", "C103": "O105 1.39, O98 1.49, C102 1.51, C104 1.52", "O105": "H97 0.97, C103 1.39"}, "bader_charges_e": {"O96": -1.51, "H97": 0.6, "O98": -1.4, "H99": 0.66, "C103": 0.99, "O105": -1.17}, "gap_eV": {"r²SCAN+rVV10": 5.88, "HSE06-D3(BJ)": 7.0}, "dipole_e_Å": -0.35}], "vibrations_at_its_top": {"method": "r²SCAN+rVV10, harmonic, with imaginary wavenumbers written as negative", "moving_atoms": "C3H8O3", "zero_point_energy_less_the_reactants_eV": -0.05, "wavenumbers_per_cm": [3168, 3162, 3117, 3111, 3028, 3022, 2198, 1641, 1539, 1492, 1471, 1460, 1439, 1427, 1394, 1386, 1257, 1242, 1118, 1099, 1058, 979, 949, 897, 826, 772, 655, 514, 500, 412, 360, 349, 266, 247, 229, 206, 183, 166, 101, 87, 44, -640]}, "positions_Å": {"the saddle": "Si72 8.24 6.37 14.75; Si74 7.37 1.89 14.85; O96 8.33 5.02 15.61; H97 9.08 4.56 16.73; O98 7.31 2.94 16.05; H99 7.69 4.02 15.71; C102 7.28 3.96 18.42; C103 8.38 3.16 17.82; C104 8.58 1.75 18.24; O105 9.41 3.75 17.33; H106 6.37 3.39 18.49; H107 7.62 4.25 19.42; H108 7.11 4.88 17.85; H109 8.95 1.76 19.27; H110 9.31 1.26 17.61; H111 7.63 1.21 18.24", "the settled product": "Si72 8.26 6.40 14.71; Si74 7.40 1.81 14.84; O96 8.53 5.06 15.55; H97 9.84 1.99 17.02; O98 7.39 2.77 16.13; H99 7.92 4.31 15.69; C102 7.40 3.56 18.37; C103 8.00 2.52 17.46; C104 7.68 1.10 17.89; O105 9.37 2.76 17.39; H106 6.31 3.47 18.38; H107 7.78 3.42 19.38; H108 7.68 4.56 18.03; H109 8.05 0.94 18.90; H110 8.17 0.37 17.24; H111 6.61 0.92 17.88"}}, {"sort": "a reaction in which the face's O–Si bond parts", "equation": "acetone → C₃H₆O*, with new covalent bonds", "reacting_bonds": {"where_the_path's_search_began": "as in a pose that reacted while it was relaxed", "bonds_to_form": ["C103–O66", "O105–Si71"], "bonds_to_break": ["O66–Si71"]}, "outcome": "One saddle was found on the path.", "values": [{"quantity": "barrier, from the bound molecule to the highest saddle", "eV": {"r²SCAN+rVV10": 1.97, "HSE06-D3(BJ)": 2.17, "optB88-vdW": 2.06, "rev-vdW-DF2": 2.02, "ωB97M-V": 2.04}, "agreement": "The slab's 5 methods with dispersion span 0.20 eV, or 10% of r²SCAN+rVV10's value."}, {"quantity": "energy of the highest saddle, from the reactants apart", "eV": {"r²SCAN+rVV10": 0.81, "HSE06-D3(BJ)": 0.96, "optB88-vdW": 0.77, "rev-vdW-DF2": 0.88, "ωB97M-V": 0.9}, "agreement": "The slab's 5 methods with dispersion agree on the sign, and span 0.19 eV, or 23% of r²SCAN+rVV10's value."}, {"quantity": "reaction energy with all the products on the surface, from the reactants apart", "eV": {"r²SCAN+rVV10": -1.3, "HSE06-D3(BJ)": -1.28, "optB88-vdW": -1.26, "rev-vdW-DF2": -1.11, "ωB97M-V": -1.32}, "agreement": "The slab's 5 methods with dispersion agree on the sign, and span 0.21 eV, or 16% of r²SCAN+rVV10's value."}], "notes": ["Where two minima follow each other on the path, the saddle between them wasn't located. They can differ in conformation or in bonding."], "states": [{"state": "the saddle", "is": "a saddle", "energy_eV": 0.81, "lengths_Å": {"C103–O66": 1.89, "O105–Si71": 1.8, "O66–Si71": 1.94}, "angles_deg": {"Si71–O66–C103": 83, "O66–Si71–O105": 74}, "imaginary_wavenumber_per_cm": 224, "bonded_neighbours_Å": {"O66": "Si57 1.67, Si71 1.94", "Si71": "O65 1.63, O78 1.64, O92 1.67, O105 1.80, O66 1.94", "C103": "O105 1.31, C102 1.48, C104 1.50", "O105": "C103 1.31, Si71 1.80"}, "bader_charges_e": {"O66": -1.48, "Si71": 3.34, "C103": 0.87, "O105": -1.38, "sum over the atoms from the gas": -0.16}, "gap_eV": {"r²SCAN+rVV10": 5.18, "HSE06-D3(BJ)": 6.48}, "dipole_e_Å": -0.06}, {"state": "the path's end", "is": "a minimum", "energy_eV": -1.3, "lengths_Å": {"C103–O66": 1.42, "O105–Si71": 1.63, "O66–Si71": 3.44}, "bonded_neighbours_Å": {"O66": "C103 1.42, Si57 1.62", "Si71": "O78 1.60, O65 1.60, O105 1.63, O92 1.64", "C103": "O66 1.42, O105 1.44, C102 1.51, C104 1.52", "O105": "C103 1.44, Si71 1.63"}, "bader_charges_e": {"O66": -1.43, "Si71": 3.35, "C103": 1.01, "O105": -1.42, "sum over the atoms from the gas": -0.21}, "gap_eV": {"r²SCAN+rVV10": 6.35, "HSE06-D3(BJ)": 7.34}, "dipole_e_Å": -0.16}]}], "rates": {"about": "Rates are by transition-state theory, from each named method's energies on r²SCAN+rVV10's structures, with a value for each temperature. The spread is the range of the methods' logarithms. rev-vdW-DF2 and optB88-vdW are close kin, so their agreement shows little. Gases are ideal, with their translation, rigid rotation, symmetry number and spin. Calculated vibrations are r²SCAN+rVV10's harmonic ones, of the whole molecule and of the surface's light atoms that it engages. A small imaginary one counts as real, and any under 50 cm⁻¹ is raised to that. Estimated vibrations come from a rule of ours, which turns a gas's rigid motions into soft vibrations and is fitted to calculated ones, so their prefactors are only typical ones. On 919 calculated states, most of them outside that fit, it misses the free energy's thermal part by 12% on average (about 13-fold in a rate at 280 °C), and by far more with bulky ligands, so it's shifted to match a like calculated state where there is one. Every site is taken to cover 0.2 nm², to match the calculated one, to ignore its neighbours and to trap each molecule that strikes it while it's empty. Desorption follows from that by detailed balance. “At once” marks a constant over kT/h, about 10¹³ s⁻¹, where this theory fails and no spread is given. A reaction's rate is how fast an unreacted site is converted for good, if that were its only reaction. A product can fall back until its by-product leaves, or until a further step uses it up, which is assumed to take a second. Only the time that a site spends unreacted is counted, so a rate can exceed that step's. The rate includes the wait for a molecule, so it can't exceed the collisions, and methods that all reach that limit may still differ on the barrier. Tunnelling, other conformers and a weakly bound molecule's free gliding are left out, so the spread isn't the whole error. These are single steps on an ideal face, and not rates of growth.", "celsius": [150, 250, 350, 450], "gas_pressure_Pa": 10, "log10_collisions_with_a_site_per_second": [4.5, 4.5, 4.4, 4.4], "the_whole_molecule": {"vibrations": "calculated", "entropy_of_adsorption_J_per_mol_K_at_250_C_and_1_bar": -177, "desorption": {"log10_prefactor_per_second_at_250_C": 17.5, "arrhenius_activation_energy_eV_at_250_C": {"r²SCAN+rVV10": 1.06, "rev-vdW-DF2": 1.04, "optB88-vdW": 1.19, "HSE06-D3(BJ)": 1.1, "ωB97M-V": 1.04}, "log10_rate_constant_per_second": {"r²SCAN+rVV10": [4.9, 7.3, 8.9, 10.1], "rev-vdW-DF2": [5.2, 7.6, 9.1, 10.3], "optB88-vdW": [3.3, 6.0, 7.9, 9.2], "HSE06-D3(BJ)": [4.4, 6.9, 8.6, 9.8], "ωB97M-V": [5.1, 7.5, 9.1, 10.3], "spread": [1.9, 1.6, 1.2, 1.1]}}, "log10_share_of_sites_taken_if_it_did_not_react": {"r²SCAN+rVV10": [-0.5, -2.8, -4.5, -5.7], "rev-vdW-DF2": [-0.7, -3.1, -4.7, -5.9], "optB88-vdW": [0.0, -1.6, -3.4, -4.8], "HSE06-D3(BJ)": [-0.2, -2.4, -4.2, -5.4], "ωB97M-V": [-0.7, -3.0, -4.7, -5.8], "spread": [0.7, 1.5, 1.3, 1.1]}}, "reactions": [{"equation": "O–H* + acetone → O–(acetone·H)*", "note": "By r²SCAN+rVV10 at 150 °C its product mostly falls back, so its rate rests on the assumed further step, and would be higher if that is quicker.", "vibrations": "calculated", "over_its_transition_state_from_the_bound_molecule": {"log10_prefactor_per_second_at_250_C": 11.7, "arrhenius_activation_energy_eV_at_250_C": {"r²SCAN+rVV10": 1.25, "rev-vdW-DF2": 1.27, "optB88-vdW": 1.37, "HSE06-D3(BJ)": 1.48, "ωB97M-V": 1.49}, "log10_rate_constant_per_second": {"r²SCAN+rVV10": [-3.1, -0.3, 1.7, 3.1], "rev-vdW-DF2": [-3.3, -0.5, 1.5, 2.9], "optB88-vdW": [-4.6, -1.4, 0.7, 2.2], "HSE06-D3(BJ)": [-5.9, -2.5, -0.3, 1.4], "ωB97M-V": [-6.0, -2.6, -0.3, 1.3], "spread": [2.9, 2.3, 2.0, 1.8]}}, "log10_reverse_rate_constant_per_second": {"r²SCAN+rVV10": [5.1, 6.6, 7.7, 8.4], "rev-vdW-DF2": [6.1, 7.5, 8.4, 9.1], "optB88-vdW": [6.1, 7.4, 8.3, 9.0], "HSE06-D3(BJ)": [3.4, 5.3, 6.5, 7.5], "ωB97M-V": [2.1, 4.2, 5.6, 6.7], "spread": [4.0, 3.3, 2.8, 2.4]}, "log10_rate_of_first_reaching_its_product_per_site_per_second": {"r²SCAN+rVV10": [-3.6, -3.1, -2.8, -2.6], "rev-vdW-DF2": [-4.1, -3.5, -3.2, -2.9], "optB88-vdW": [-4.6, -3.0, -2.8, -2.6], "HSE06-D3(BJ)": [-6.2, -5.0, -4.4, -4.0], "ωB97M-V": [-6.8, -5.7, -5.0, -4.5], "spread": [3.2, 2.7, 2.2, 1.9]}, "log10_rate_per_site_per_second_if_it_were_the_only_reaction": {"r²SCAN+rVV10": [-8.6, -9.7, -10.5, -11.0], "rev-vdW-DF2": [-10.2, -11.0, -11.6, -12.0], "optB88-vdW": [-10.6, -10.4, -11.1, -11.6], "HSE06-D3(BJ)": [-9.6, -10.3, -11.0, -11.4], "ωB97M-V": [-8.8, -9.9, -10.6, -11.2], "spread": [2.0, 1.3, 1.1, 1.0]}}, {"equation": "acetone → C₃H₆O*, with new covalent bonds", "vibrations": "calculated and estimated", "over_its_transition_state_from_the_bound_molecule": {"log10_prefactor_per_second_at_250_C": 11.3, "arrhenius_activation_energy_eV_at_250_C": {"r²SCAN+rVV10": 1.98, "rev-vdW-DF2": 2.03, "optB88-vdW": 2.07, "HSE06-D3(BJ)": 2.18, "ωB97M-V": 2.05}, "log10_rate_constant_per_second": {"r²SCAN+rVV10": [-12.3, -7.8, -4.7, -2.5], "rev-vdW-DF2": [-12.8, -8.2, -5.1, -2.8], "optB88-vdW": [-13.4, -8.7, -5.5, -3.1], "HSE06-D3(BJ)": [-14.6, -9.7, -6.3, -3.9], "ωB97M-V": [-13.1, -8.5, -5.3, -3.0], "spread": [2.3, 1.9, 1.6, 1.4]}}, "log10_reverse_rate_constant_per_second": {"r²SCAN+rVV10": [-11.9, -7.2, -4.0, -1.7], "rev-vdW-DF2": [-10.6, -6.2, -3.1, -0.9], "optB88-vdW": [-11.0, -6.5, -3.4, -1.1], "HSE06-D3(BJ)": [-13.6, -8.6, -5.2, -2.7], "ωB97M-V": [-13.3, -8.3, -5.0, -2.5], "spread": [3.0, 2.4, 2.1, 1.8]}, "log10_chance_that_a_colliding_molecule_reacts_before_it_leaves": {"r²SCAN+rVV10": [-17.1, -15.1, -13.6, -12.6], "rev-vdW-DF2": [-18.0, -15.8, -14.2, -13.1], "optB88-vdW": [-16.7, -14.7, -13.3, -12.3], "HSE06-D3(BJ)": [-19.0, -16.6, -14.9, -13.7], "ωB97M-V": [-18.3, -16.0, -14.4, -13.2], "spread": [2.3, 1.9, 1.6, 1.4]}, "log10_rate_per_site_per_second_if_it_were_the_only_reaction": {"r²SCAN+rVV10": [-12.8, -10.6, -9.2, -8.2], "rev-vdW-DF2": [-13.6, -11.3, -9.8, -8.7], "optB88-vdW": [-13.4, -10.2, -8.9, -7.9], "HSE06-D3(BJ)": [-14.9, -12.1, -10.5, -9.3], "ωB97M-V": [-13.8, -11.5, -10.0, -8.8], "spread": [2.1, 1.9, 1.6, 1.4]}}]}, "run_times": ["placing of the adsorbate's starts, by geometry alone: 4 s on 4 vCPUs (AMD EPYC).", "relaxations with a learned potential, and not DFT, 2 runs (111 atoms): 4 to 43 s each on one shared H100.", "anneals by molecular dynamics, and relaxations with a learned potential, and not DFT, 3 runs (111 atoms): 28 to 81 s each on one shared H100.", "search for poses with the learned potential PET-MAD-S 1.6.0 and D3 (111 atoms): 1,146 s on 16 vCPUs (Intel Xeon).", "r²SCAN+rVV10 relaxation, with the learned potential PET-MAD choosing the steps, 12 runs (101 to 111 atoms): 36 to 135 s each on 16 vCPUs (AMD EPYC, Intel Xeon).", "r²SCAN+rVV10 single point, with a search for lower electronic states, 14 runs (101 to 111 atoms): 43 to 181 s each on 16 vCPUs (AMD EPYC, Intel Xeon).", "r²SCAN+rVV10 relaxation of a molecule in the DFT code, with the learned potential PET-MAD choosing the steps (10 atoms): 32 s on 8 vCPUs (AMD EPYC).", "r²SCAN+rVV10 single point of a molecule in the DFT code, with a search for lower electronic states (10 atoms): 22 s on 8 vCPUs (AMD EPYC).", "search for the step's paths with the learned potential PET-MAD and D3(BJ) (111 atoms): 3,718 s on 16 vCPUs (Intel Xeon).", "first guesses at the step's saddles with the learned potential PET-MAD and D3(BJ) (111 atoms): 588 s on 16 vCPUs (AMD EPYC).", "searches for saddles and their ends with a learned potential, and not DFT, 3 runs (111 atoms): 40 to 451 s each on one shared H100.", "turning groups about their bonds, with no energies: 3 s on 4 vCPUs (AMD EPYC).", "checks of the proposed structures with the learned potential PET-MAD and D3(BJ) (111 atoms): 245 s on 8 vCPUs (AMD EPYC).", "r²SCAN+rVV10 search for saddles and their ends in the DFT code, with the learned potential PET-MAD choosing the steps, 2 runs (111 atoms): 398 to 621 s each on 32 vCPUs (AMD EPYC).", "rev-vdW-DF2 single point, with a search for lower electronic states, 3 runs (101 to 111 atoms): 30 to 59 s each on 16 vCPUs (AMD EPYC, Intel Xeon).", "optB88-vdW single point, with a search for lower electronic states, 3 runs (101 to 111 atoms): 28 to 122 s each on 16 vCPUs (AMD EPYC, Intel Xeon).", "HSE06-D3(BJ) single point, with a search for lower electronic states, 2 runs (111 atoms): 420 to 621 s each on 16 vCPUs (Intel Xeon).", "ωB97M-V single point, with a search for lower electronic states, 2 runs (111 atoms): 516 to 2,157 s each on 16 vCPUs (Intel Xeon).", "rev-vdW-DF2 single point of a molecule in the DFT code, with a search for lower electronic states (10 atoms): 21 s on 8 vCPUs (AMD EPYC).", "optB88-vdW single point of a molecule in the DFT code, with a search for lower electronic states (10 atoms): 19 s on 8 vCPUs (AMD EPYC).", "HSE06-D3(BJ) single point of a molecule in the DFT code, with a search for lower electronic states (10 atoms): 21 s on 8 vCPUs (AMD EPYC).", "ωB97M-V single point of a molecule in the DFT code, with a search for lower electronic states (10 atoms): 59 s on 8 vCPUs (AMD EPYC).", "HSE06-D3(BJ) single point, with a search for lower electronic states (101 atoms): 16 s on one H200.", "ωB97M-V single point, with a search for lower electronic states (101 atoms): 32 s on one H200.", "rev-vdW-DF2 single points on 3 structures in the DFT code, with a search for lower electronic states, 2 runs (111 atoms): 105 to 112 s each on 16 vCPUs (AMD EPYC).", "optB88-vdW single points on 3 structures in the DFT code, with a search for lower electronic states, 2 runs (111 atoms): 132 to 157 s each on 16 vCPUs (AMD EPYC).", "HSE06-D3(BJ) single points on 3 structures in the DFT code, with a search for lower electronic states, 2 runs (111 atoms): 584 to 692 s each on 16 vCPUs (AMD EPYC).", "ωB97M-V single points on 3 structures in the DFT code, with a search for lower electronic states, 2 runs (111 atoms): 1,649 to 1,666 s each on 16 vCPUs (AMD EPYC).", "r²SCAN+rVV10 force constants by finite differences in the DFT code, 7 runs (101 to 111 atoms): 94 to 3,009 s each on 16 vCPUs (AMD EPYC, Intel Xeon).", "r²SCAN+rVV10 force constants by finite differences in the DFT code (10 atoms): 197 s on 8 vCPUs (AMD EPYC)."]}